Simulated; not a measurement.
{"series": "Ions by the loss of H from PH₃₋ₙBrₙ, in the gas", "what_changes": "the number of H ligands that Br replaces, n", "about": "These values are gathered from the members' own records, and the series may have further members that aren't given here. A pair of members is compared in the methods that have both. The methods disagree on it if two put it in opposite orders, each by more than any stated margin, and it's otherwise too close to tell if one is within that margin. Signs are counted likewise. A percentage is null where the mean size is within the margin. Agreement between methods doesn't show that they're right.", "quantities": [{"quantity": "the threshold at 0 K of dissociative attachment, with the electron on what is lost, in eV", "methods_and_checks": ["A threshold is the least energy that an electron has to bring for the parts at rest, with no barrier or resonance calculated, and a negative one means that the step gives out energy. Single points in PySCF, in a triple-zeta basis with diffuse functions (quadruple zeta for CCSD(T)), on ωB97X-D3(BJ) structures, with a shared spin–orbit shift and, unless the value is vertical, zero-point energy. A member may never have been made. Each ion has the lowest form that any start reached. Other isomers weren't searched for, and may lie lower. Thresholds of attachment aren't checked against measurements."], "members": [{"member": "e⁻ + PH3 → PH2 + H⁻", "ωB97M-V": 2.74, "PBE0-D3(BJ)": 2.78, "r²SCAN-D4": 2.67, "B2GP-PLYP-D3(BJ)": 2.87, "CCSD(T)": 2.75}, {"member": "e⁻ + PH2Br → PHBr + H⁻", "ωB97M-V": 2.52, "PBE0-D3(BJ)": 2.54, "r²SCAN-D4": 2.43, "B2GP-PLYP-D3(BJ)": 2.65, "CCSD(T)": 2.54}, {"member": "e⁻ + PHBr2 → PBr2 + H⁻", "ωB97M-V": 2.3, "PBE0-D3(BJ)": 2.32, "r²SCAN-D4": 2.2, "B2GP-PLYP-D3(BJ)": 2.44, "CCSD(T)": 2.34}], "agreement": {"margin": 0.05, "all methods": {"on_each_member's_sign": {"agree": 3, "disagree": 0}, "on_each_pair's_order": {"agree": 3, "disagree": 0}}, "PBE0-D3(BJ) against ωB97M-V": {"on_each_member's_sign": {"agree": 3, "disagree": 0}, "on_each_pair's_order": {"agree": 3, "disagree": 0}, "mean_difference": 0.0267, "mean_absolute_difference_as_percent_of_the_mean_size": 1.1, "mean_absolute_difference_in_changes_between_members_as_percent_of_their_mean_size": 4.5}, "r²SCAN-D4 against ωB97M-V": {"on_each_member's_sign": {"agree": 3, "disagree": 0}, "on_each_pair's_order": {"agree": 3, "disagree": 0}, "mean_difference": -0.0867, "mean_absolute_difference_as_percent_of_the_mean_size": 3.4, "mean_absolute_difference_in_changes_between_members_as_percent_of_their_mean_size": 6.8}, "B2GP-PLYP-D3(BJ) against ωB97M-V": {"on_each_member's_sign": {"agree": 3, "disagree": 0}, "on_each_pair's_order": {"agree": 3, "disagree": 0}, "mean_difference": 0.133, "mean_absolute_difference_as_percent_of_the_mean_size": 5.3, "mean_absolute_difference_in_changes_between_members_as_percent_of_their_mean_size": 2.3}, "CCSD(T) against ωB97M-V": {"on_each_member's_sign": {"agree": 3, "disagree": 0}, "on_each_pair's_order": {"agree": 3, "disagree": 0}, "mean_difference": 0.0233, "mean_absolute_difference_as_percent_of_the_mean_size": 0.9, "mean_absolute_difference_in_changes_between_members_as_percent_of_their_mean_size": 6.8}}}, {"quantity": "the threshold at 0 K of dissociative ionisation, in eV", "methods_and_checks": ["A threshold is the least energy that an electron has to bring for the parts at rest, with no barrier or resonance calculated, and a negative one means that the step gives out energy. Single points in PySCF, in a triple-zeta basis with diffuse functions (quadruple zeta for CCSD(T)), on ωB97X-D3(BJ) structures, with a shared spin–orbit shift and, unless the value is vertical, zero-point energy. A member may never have been made. Each ion has the lowest form that any start reached. Other isomers weren't searched for, and may lie lower. The check that follows covers only the members that are marked as within it. On 16 measured thresholds of dissociative ionisation (of halomethanes, three hydrides and three carbonyls), ωB97M-V is off by a mean of 0.25 eV (2.1%), which passes the limit of 3% that was set beforehand, as do its trends."], "members": [{"member": "e⁻ + PH3 → PH2⁺ + H + 2 e⁻", "ωB97M-V": 13.18, "PBE0-D3(BJ)": 13.35, "r²SCAN-D4": 13.51, "B2GP-PLYP-D3(BJ)": 13.18, "CCSD(T)": 13.26}, {"member": "e⁻ + PH2Br → PHBr⁺ + H + 2 e⁻", "ωB97M-V": 12.11, "PBE0-D3(BJ)": 12.16, "r²SCAN-D4": 12.2, "B2GP-PLYP-D3(BJ)": 12.07, "CCSD(T)": 12.15}, {"member": "e⁻ + PHBr2 → PBr2⁺ + H + 2 e⁻", "ωB97M-V": 11.43, "PBE0-D3(BJ)": 11.39, "r²SCAN-D4": 11.35, "B2GP-PLYP-D3(BJ)": 11.34, "CCSD(T)": 11.47}], "agreement": {"margin": 0.05, "all methods": {"on_each_member's_sign": {"agree": 3, "disagree": 0}, "on_each_pair's_order": {"agree": 3, "disagree": 0}}, "PBE0-D3(BJ) against ωB97M-V": {"on_each_member's_sign": {"agree": 3, "disagree": 0}, "on_each_pair's_order": {"agree": 3, "disagree": 0}, "mean_difference": 0.06, "mean_absolute_difference_as_percent_of_the_mean_size": 0.7, "mean_absolute_difference_in_changes_between_members_as_percent_of_their_mean_size": 12.0}, "r²SCAN-D4 against ωB97M-V": {"on_each_member's_sign": {"agree": 3, "disagree": 0}, "on_each_pair's_order": {"agree": 3, "disagree": 0}, "mean_difference": 0.113, "mean_absolute_difference_as_percent_of_the_mean_size": 1.4, "mean_absolute_difference_in_changes_between_members_as_percent_of_their_mean_size": 23.4}, "B2GP-PLYP-D3(BJ) against ωB97M-V": {"on_each_member's_sign": {"agree": 3, "disagree": 0}, "on_each_pair's_order": {"agree": 3, "disagree": 0}, "mean_difference": -0.0433, "mean_absolute_difference_as_percent_of_the_mean_size": 0.4, "mean_absolute_difference_in_changes_between_members_as_percent_of_their_mean_size": 5.1}, "CCSD(T) against ωB97M-V": {"on_each_member's_sign": {"agree": 3, "disagree": 0}, "on_each_pair's_order": {"agree": 3, "disagree": 0}, "mean_difference": 0.0533, "mean_absolute_difference_as_percent_of_the_mean_size": 0.4, "mean_absolute_difference_in_changes_between_members_as_percent_of_their_mean_size": 2.3}}}, {"quantity": "the threshold at 0 K of dissociative attachment, with the electron on what remains, in eV", "methods_and_checks": ["A threshold is the least energy that an electron has to bring for the parts at rest, with no barrier or resonance calculated, and a negative one means that the step gives out energy. Single points in PySCF, in a triple-zeta basis with diffuse functions (quadruple zeta for CCSD(T)), on ωB97X-D3(BJ) structures, with a shared spin–orbit shift and, unless the value is vertical, zero-point energy. A member may never have been made. Each ion has the lowest form that any start reached. Other isomers weren't searched for, and may lie lower. Thresholds of attachment aren't checked against measurements."], "members": [{"member": "e⁻ + PH3 → PH2⁻ + H", "ωB97M-V": 2.28, "PBE0-D3(BJ)": 2.22, "r²SCAN-D4": 2.23, "B2GP-PLYP-D3(BJ)": 2.28, "CCSD(T)": 2.25}, {"member": "e⁻ + PH2Br → PHBr⁻ + H", "ωB97M-V": 1.69, "PBE0-D3(BJ)": 1.66, "r²SCAN-D4": 1.69, "B2GP-PLYP-D3(BJ)": 1.68, "CCSD(T)": 1.67}, {"member": "e⁻ + PHBr2 → PBr2⁻ + H", "ωB97M-V": 1.22, "PBE0-D3(BJ)": 1.21, "r²SCAN-D4": 1.26, "B2GP-PLYP-D3(BJ)": 1.2, "CCSD(T)": 1.19}], "agreement": {"margin": 0.05, "all methods": {"on_each_member's_sign": {"agree": 3, "disagree": 0}, "on_each_pair's_order": {"agree": 3, "disagree": 0}}, "PBE0-D3(BJ) against ωB97M-V": {"on_each_member's_sign": {"agree": 3, "disagree": 0}, "on_each_pair's_order": {"agree": 3, "disagree": 0}, "mean_difference": -0.0333, "mean_absolute_difference_as_percent_of_the_mean_size": 1.9, "mean_absolute_difference_in_changes_between_members_as_percent_of_their_mean_size": 4.7}, "r²SCAN-D4 against ωB97M-V": {"on_each_member's_sign": {"agree": 3, "disagree": 0}, "on_each_pair's_order": {"agree": 3, "disagree": 0}, "mean_difference": -0.00333, "mean_absolute_difference_as_percent_of_the_mean_size": 1.7, "mean_absolute_difference_in_changes_between_members_as_percent_of_their_mean_size": 8.5}, "B2GP-PLYP-D3(BJ) against ωB97M-V": {"on_each_member's_sign": {"agree": 3, "disagree": 0}, "on_each_pair's_order": {"agree": 3, "disagree": 0}, "mean_difference": -0.01, "mean_absolute_difference_as_percent_of_the_mean_size": 0.6, "mean_absolute_difference_in_changes_between_members_as_percent_of_their_mean_size": 1.9}, "CCSD(T) against ωB97M-V": {"on_each_member's_sign": {"agree": 3, "disagree": 0}, "on_each_pair's_order": {"agree": 3, "disagree": 0}, "mean_difference": -0.0267, "mean_absolute_difference_as_percent_of_the_mean_size": 1.5, "mean_absolute_difference_in_changes_between_members_as_percent_of_their_mean_size": 0.9}}}]}